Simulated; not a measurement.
{"formula": "Ag2InAl", "space_group": "P4/mmm", "property": "orbital make-up of the electronic states", "method": {"name": "r²SCAN, with Löwdin's projections of the states", "program": "our DFT code", "known_error": "In our tests on 61 crystals, our DFT code and VASP agreed within 0.05 eV on a centre and 1 point on a share nine times in ten, but another choice of orbitals often changes a share by 10 to 60% of itself, and typically moves a centre by 0.1 eV, or by 0.3 for an early metal's d and 0.7 for a metal's p."}, "notes": ["Our DFT code projects the states on free atoms' orbitals, made orthogonal by Löwdin's method, and our own script averages over energy, so counts and shares are approximate.", "A shell's centre is the mean energy of the middle 80% of its filled states, over all its element's atoms, and its marks are the means around their 10% and 90% points. Its count includes its share of the bonds, so a formally empty shell has one too.", "Energies are from the Fermi level, and states are counted down to −12 eV, or −17 for In 5s, In 5p and Al 3p. A shell may have gaps between its marks, so its centre is a mean and needn't be a level. Weight in a distant band can pull a mark far out, and the centre too.", "Densities of states are of both spins, and are converged to about 5%, except beside narrow peaks and in dips. Those at the Fermi level are averaged over about 0.1 eV, so beside a steep edge they take in its tail.", "The rest of the states lies in shells that aren't named, such as most elements' outer s, or in no orbital, as between the atoms. Most metals' empty p shells aren't projected on, so their neighbours' counts and shares take in part of that weight.", "These states are calculated without spin–orbit coupling, which would split In 5p."], "structure": {"cell": {"a": 2.972, "c": 8.413}, "sites": [["Ag", "2g", 0, 0, 0.2829], ["In", "1c", 0.5, 0.5, 0], ["Al", "1d", 0.5, 0.5, 0.5]], "relaxed_in": "r²SCAN", "starting_structure": "a calculated one from the Alexandria database"}, "values": {"filled_shells": {"Ag 4d": {"electrons_per_atom": 9.8, "centre_eV": -5.5, "lower_mark_eV": -6.5, "upper_mark_eV": -4.4}, "In 5s": {"electrons_per_atom": 1.2, "centre_eV": -5.45, "lower_mark_eV": -8.9, "upper_mark_eV": -0.8}, "In 5p": {"electrons_per_atom": 2.2, "centre_eV": -3.61, "lower_mark_eV": -7.7, "upper_mark_eV": -0.6}, "Al 3p": {"electrons_per_atom": 2.5, "centre_eV": -3.95, "lower_mark_eV": -7.7, "upper_mark_eV": -0.7}}, "states_at_the_fermi_level_per_eV_per_atom": 0.29, "mean_states_per_eV_per_atom_in_ranges_from_the_fermi_level": {"−1.5 to 0 eV": 0.33, "−0.3 to 0 eV": 0.32, "0 to 0.3 eV": 0.28, "0 to 1.5 eV": 0.3}, "shares_at_the_fermi_level_percent": {"Al 3p": 29, "In 5p": 27, "In 5s": 12, "Ag 4d": 10, "the rest": 22}, "states_at_the_fermi_level_per_eV_per_atom_of_its_element": {"Ag 4d": 0.055, "In 5s": 0.13, "In 5p": 0.31, "Al 3p": 0.33}}, "ground_state": {"method": "r²SCAN", "program": "our DFT code", "energy_above_hull_meV_per_atom": 74, "magnetic_order": "none"}, "notes_on_the_results": {"notes": ["Within 1.5 eV of the Fermi level the density of states, per eV and atom and averaged over about 0.1 eV, is highest (0.35) at −0.70 eV. Within 1.5 eV of the Fermi level it is lowest (0.28) at +0.25 eV."]}, "run_times": {"this_property": ["Our DFT code, r²SCAN single point with density of states (4 atoms, 720 k-points, 3,872-point k-mesh for the density of states): 28 s on 4 vCPUs (Intel Xeon)."]}}